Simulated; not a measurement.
{"material": "amorphous La₀.₈Mg₀.₂O₁.₄ on Ga₂AsSb", "family": "amorphous insulators on silicon, germanium and other cubic channels", "design": {"channel": "Ga2AsSb", "host": "La", "guest": "Mg", "share": 0.2, "nitrogen": 0}, "what": "one periodic stack of amorphous La₀.₈Mg₀.₂O₁.₄ and Ga₂AsSb(001), with two interfaces", "formula": "Ga48La44Mg11As20O89Sb20", "method": "A stack is periodic, with two abrupt interfaces on Ga₂AsSb(001), and has no native oxide, interlayer, hydrogen or fixed charge. Both of the channel's faces end in Ga. The insulator has just enough extra anions to take the electrons of the faces' cut bonds. The channel is an unstrained, ordered cell of eight atoms, and not a random alloy. The insulator was melted and quenched between the faces by the learned potential PET-MAD, with every mass set to 25 u, under restraints that keep the channel whole, its back bonds free of anions, the anions apart and the film unpolarised. Then r²SCAN relaxed it for up to about eight steps at one k-point, with the channel's inner planes held, and lined up the two sides by the potentials at their atoms. The insulator's edges are medians over 6 cells of the glass alone, which PET-MAD quenched and r²SCAN relaxed. They are from PBE0 with 1/ε∞ of exact exchange, in one snapshot of PET-MAD's zero-point and 300 K vibrations. The channel's edges are HSE06's at r²SCAN's lattice, with the valence edge raised as spin–orbit coupling raises r²SCAN's. The code is our DFT code, but for the channel's lattice and spin–orbit shift and the glass's ε∞, which are VASP's.", "check_against_measurements": {"summary": "This method failed its check, against internal photoemission from one group on 12 channels and photoemission from seven groups on silicon. Between channels, a change in the insulator's conduction edge over the channel's valence edge was 0.68 eV off (root mean square), where 0.5 was allowed and predicting no change gives 0.70. A change of insulator was 0.69 eV off for electrons, against 0.64, and 0.87 for holes, against 0.92. Without silica, both were about twice as far off as predicting no change. Against internal photoemission, the conduction edges of insulators other than silica lay 0.5 eV too low on silicon, on average, and 0.5 eV too high on germanium. Barriers for holes were 0.7 eV too high on average, and Al₂O₃'s and HfO₂'s on silicon 0.9 to 2.3 eV too high. Nine of the alloy channels weren't compared, SiGe among them. The channel's gap, which the barrier for electrons subtracts, is unchecked, as are the density, the permittivity and the bonds.", "properties": {}}, "caveats": ["The potential feels no long-range field, and it sets where the ions near the interface end up, and so the interface's dipole. Melting eight pairs again in r²SCAN moved their mean barriers by up to 0.7 eV, and the standard errors leave that out.", "A stack has a gap if r²SCAN gives it over 0.3 eV at its one k-point. The others are averaged in, and the mean is unsound if they are the majority.", "By our own rule, a cell is partly crystallised if its cations' strongest Bragg peak is over half a perfect crystal's. Glassy ones have 0.15 to 0.4 of it, and some lie between.", "The hybrid's gaps of these glasses can miss those of real films by about 2 eV either way. Silica's is 9.9 eV against a measured 8.9 (Afanas'ev and Stesmans, 2000)."], "this_stack": {"electron_barrier_ev": 2.348, "hole_barrier_ev": 2.44, "r2scan_gap_at_one_k_point_ev": 1.349}, "mean_of_all_stacks": {"electron_barrier_ev": 2.457, "hole_barrier_ev": 2.331, "percent_with_a_gap": 80.0}, "partly_crystallised": false, "strongest_bragg_peak_of_the_cations": 0.222, "mean_atom_of_the_channel_faces": {"bonds_to_insulator_anions": 2.062, "bonds_to_insulator_cations": 0.0, "bonds_along_the_face": 0.0, "share_with_under_four_bonds": 0.0}, "largest_force_left_ev_angstrom": 0.061, "quench_ps": 13.8, "structure_from_learned_potential": {"lattice_angstrom": [[11.814, 0.0, 0.0], [0.0, 11.814, 0.0], [0.0, 0.0, 33.846]], "sites_fractional": [["Ga", 0.0017, 0.954, 0.4404], ["Ga", 0.278, 0.2849, 0.4363], ["Ga", 0.0188, 0.5125, 0.4338], ["Ga", 0.2125, 0.7275, 0.4409], ["Ga", 0.526, 0.0194, 0.4395], ["Ga", 0.7228, 0.2303, 0.4328], ["Ga", 0.488, 0.4675, 0.4405], ["Ga", 0.7552, 0.7934, 0.4369], ["As", 0.1314, 0.3799, 0.3925], ["Sb", 0.3787, 0.1278, 0.3942], ["As", 0.1228, 0.8596, 0.3923], ["Sb", 0.3797, 0.6267, 0.398], ["As", 0.6162, 0.3676, 0.3918], ["Sb", 0.8903, 0.1212, 0.3958], ["As", 0.6242, 0.8863, 0.391], ["Sb", 0.8626, 0.6286, 0.3967], ["Ga", 0.0133, 0.2517, 0.3495], ["Ga", 0.2412, 0.9996, 0.3504], ["Ga", 0.002, 0.7424, 0.3489], ["Ga", 0.2459, 0.5063, 0.3496], ["Ga", 0.5062, 0.2462, 0.3472], ["Ga", 0.7464, 0.0065, 0.3492], ["Ga", 0.5102, 0.7508, 0.3499], ["Ga", 0.7371, 0.4984, 0.3501], ["As", 0.125, 0.125, 0.3054], ["Sb", 0.375, 0.375, 0.3054], ["As", 0.125, 0.625, 0.3054], ["Sb", 0.375, 0.875, 0.3054], ["As", 0.625, 0.125, 0.3054], ["Sb", 0.875, 0.375, 0.3054], ["As", 0.625, 0.625, 0.3054], ["Sb", 0.875, 0.875, 0.3054], ["Ga", 0.0087, 0.0, 0.2618], ["Ga", 0.2413, 0.25, 0.2618], ["Ga", 0.0087, 0.5, 0.2618], ["Ga", 0.2413, 0.75, 0.2618], ["Ga", 0.5087, 0.0, 0.2618], ["Ga", 0.7413, 0.25, 0.2618], ["Ga", 0.5087, 0.5, 0.2618], ["Ga", 0.7413, 0.75, 0.2618], ["As", 0.125, 0.375, 0.2182], ["Sb", 0.375, 0.125, 0.2182], ["As", 0.125, 0.875, 0.2182], ["Sb", 0.375, 0.625, 0.2182], ["As", 0.625, 0.375, 0.2182], ["Sb", 0.875, 0.125, 0.2182], ["As", 0.625, 0.875, 0.2182], ["Sb", 0.875, 0.625, 0.2182], ["Ga", 0.0087, 0.25, 0.1745], ["Ga", 0.2413, 0.0, 0.1745], ["Ga", 0.0087, 0.75, 0.1745], ["Ga", 0.2413, 0.5, 0.1745], ["Ga", 0.5087, 0.25, 0.1745], ["Ga", 0.7413, 0.0, 0.1745], ["Ga", 0.5087, 0.75, 0.1745], ["Ga", 0.7413, 0.5, 0.1745], ["As", 0.125, 0.125, 0.1309], ["Sb", 0.375, 0.375, 0.1309], ["As", 0.125, 0.625, 0.1309], ["Sb", 0.375, 0.875, 0.1309], ["As", 0.625, 0.125, 0.1309], ["Sb", 0.875, 0.375, 0.1309], ["As", 0.625, 0.625, 0.1309], ["Sb", 0.875, 0.875, 0.1309], ["Ga", 0.0122, 0.9986, 0.0864], ["Ga", 0.2462, 0.2482, 0.0878], ["Ga", 0.0049, 0.506, 0.086], ["Ga", 0.2399, 0.7525, 0.0857], ["Ga", 0.5125, 0.9967, 0.0878], ["Ga", 0.7418, 0.2513, 0.0862], ["Ga", 0.5045, 0.5008, 0.0856], ["Ga", 0.7463, 0.7471, 0.0855], ["As", 0.1326, 0.382, 0.0459], ["Sb", 0.3901, 0.1299, 0.0442], ["As", 0.1188, 0.8701, 0.0416], ["Sb", 0.3752, 0.6297, 0.0384], ["As", 0.6216, 0.3729, 0.0411], ["Sb", 0.882, 0.1306, 0.0421], ["As", 0.6316, 0.8759, 0.0428], ["Sb", 0.8787, 0.6286, 0.0352], ["Ga", 0.0396, 0.2456, 0.0031], ["Ga", 0.2391, 0.0115, 0.0084], ["Ga", 0.0029, 0.7211, 0.9752], ["Ga", 0.2247, 0.5074, 0.996], ["Ga", 0.5418, 0.2224, 0.9953], ["Ga", 0.7463, 0.0044, 0.9995], ["Ga", 0.5344, 0.7433, 0.9963], ["Ga", 0.7116, 0.5129, 0.9967], ["O", 0.6597, 0.7722, 0.4791], ["La", 0.5497, 0.6751, 0.616], ["La", 0.124, 0.5234, 0.5247], ["La", 0.9793, 0.7298, 0.7737], ["O", 0.1263, 0.6178, 0.975], ["O", 0.731, 0.4356, 0.9494], ["O", 0.2795, 0.4363, 0.9524], ["O", 0.9075, 0.6722, 0.9328], ["La", 0.2305, 0.0369, 0.842], ["La", 0.9761, 0.2137, 0.7646], ["O", 0.1386, 0.6209, 0.6493], ["O", 0.6546, 0.1001, 0.4579], ["O", 0.3942, 0.5162, 0.8659], ["O", 0.2733, 0.0265, 0.5428], ["Mg", 0.3525, 0.1931, 0.7635], ["La", 0.5682, 0.066, 0.8281], ["O", 0.826, 0.9295, 0.961], ["O", 0.7668, 0.0018, 0.6542], ["O", 0.1414, 0.1271, 0.9893], ["Mg", 0.3167, 0.9689, 0.6485], ["O", 0.9756, 0.8482, 0.6047], ["O", 0.317, 0.3557, 0.7846], ["O", 0.5117, 0.7852, 0.5498], ["O", 0.0379, 0.2709, 0.7011], ["Mg", 0.2633, 0.0498, 0.485], ["O", 0.7609, 0.3144, 0.476], ["La", 0.5653, 0.5243, 0.9098], ["O", 0.4114, 0.0986, 0.8741], ["O", 0.0162, 0.1133, 0.6047], ["La", 0.0376, 0.2637, 0.8722], ["O", 0.4816, 0.8104, 0.9503], ["O", 0.9947, 0.355, 0.8099], ["La", 0.7897, 0.935, 0.7259], ["O", 0.4644, 0.0249, 0.6271], ["La", 0.1473, 0.8705, 0.5388], ["O", 0.7192, 0.8052, 0.5958], ["La", 0.1304, 0.9743, 0.7325], ["O", 0.6068, 0.4244, 0.7037], ["O", 0.2406, 0.3246, 0.8788], ["O", 0.2485, 0.6756, 0.8969], ["O", 0.2358, 0.4231, 0.6945], ["Mg", 0.0678, 0.9728, 0.632], ["O", 0.7835, 0.1858, 0.5966], ["O", 0.5954, 0.2147, 0.6599], ["O", 0.0763, 0.8284, 0.9414], ["O", 0.0677, 0.5064, 0.8915], ["La", 0.2678, 0.2328, 0.9391], ["La", 0.8256, 0.9849, 0.5903], ["O", 0.1083, 0.7801, 0.7309], ["O", 0.3933, 0.2457, 0.7092], ["O", 0.5115, 0.1972, 0.5407], ["La", 0.8665, 0.0048, 0.8338], ["O", 0.6398, 0.9758, 0.8891], ["O", 0.3642, 0.2983, 0.6085], ["O", 0.7902, 0.7333, 0.7478], ["O", 0.7387, 0.1718, 0.8385], ["La", 0.676, 0.736, 0.8116], ["Mg", 0.24, 0.4957, 0.8989], ["La", 0.8537, 0.6759, 0.5999], ["O", 0.86, 0.3511, 0.8863], ["O", 0.5219, 0.2337, 0.7887], ["O", 0.0368, 0.1141, 0.8235], ["O", 0.4859, 0.7746, 0.7972], ["La", 0.417, 0.3312, 0.8443], ["La", 0.763, 0.5096, 0.4985], ["O", 0.007, 0.004, 0.6839], ["La", 0.7044, 0.2117, 0.5331], ["La", 0.4637, 0.7463, 0.4883], ["La", 0.6603, 0.3909, 0.633], ["La", 0.2007, 0.1982, 0.5896], ["La", 0.75, 0.8005, 0.9149], ["O", 0.8644, 0.8928, 0.4587], ["O", 0.2616, 0.7772, 0.4903], ["O", 0.4059, 0.6164, 0.6606], ["La", 0.4092, 0.4403, 0.7288], ["O", 0.793, 0.6607, 0.5387], ["O", 0.6071, 0.3654, 0.8719], ["O", 0.7888, 0.345, 0.7571], ["O", 0.0272, 0.2901, 0.951], ["O", 0.2034, 0.2001, 0.4729], ["O", 0.3782, 0.3761, 0.4635], ["La", 0.1412, 0.4684, 0.7831], ["O", 0.3809, 0.0377, 0.787], ["O", 0.3043, 0.596, 0.7595], ["O", 0.4362, 0.9636, 0.4801], ["O", 0.6258, 0.6314, 0.9738], ["O", 0.5207, 0.4953, 0.5923], ["O", 0.6512, 0.664, 0.878], ["La", 0.894, 0.1651, 0.6661], ["La", 0.763, 0.3796, 0.8241], ["La", 0.734, 0.2164, 0.9083], ["O", 0.2922, 0.4885, 0.5519], ["O", 0.2964, 0.971, 0.9586], ["O", 0.8633, 0.3811, 0.6481], ["La", 0.0054, 0.2337, 0.4828], ["O", 0.8747, 0.1183, 0.5127], ["O", 0.2042, 0.8844, 0.6152], ["La", 0.295, 0.4784, 0.6237], ["O", 0.7003, 0.5468, 0.7925], ["Mg", 0.608, 0.0479, 0.6577], ["O", 0.8664, 0.8092, 0.8549], ["O", 0.1135, 0.3734, 0.6158], ["La", 0.4893, 0.0122, 0.9323], ["O", 0.1168, 0.6329, 0.816], ["O", 0.5507, 0.5235, 0.4872], ["O", 0.1486, 0.1051, 0.9014], ["O", 0.1867, 0.1588, 0.7501], ["O", 0.4712, 0.2266, 0.9468], ["O", 0.0928, 0.683, 0.5608], ["O", 0.8977, 0.1051, 0.8977], ["O", 0.0733, 0.3127, 0.5376], ["O", 0.9885, 0.5417, 0.7399], ["La", 0.2732, 0.772, 0.9538], ["Mg", 0.2122, 0.2399, 0.6982], ["La", 0.2566, 0.6928, 0.7011], ["O", 0.3146, 0.8906, 0.7009], ["La", 0.4624, 0.9106, 0.7469], ["O", 0.9523, 0.9355, 0.7702], ["La", 0.3227, 0.6923, 0.8272], ["O", 0.0989, 0.9836, 0.4819], ["O", 0.9664, 0.4495, 0.4805], ["O", 0.1244, 0.6079, 0.4578], ["La", 0.0143, 0.0224, 0.9436], ["La", 0.6338, 0.2292, 0.7305], ["O", 0.8189, 0.131, 0.728], ["O", 0.6936, 0.9402, 0.7933], ["Mg", 0.7738, 0.0053, 0.4877], ["O", 0.2484, 0.1242, 0.6532], ["La", 0.4752, 0.0085, 0.555], ["La", 0.9333, 0.4674, 0.9377], ["Mg", 0.1132, 0.7446, 0.6144], ["La", 0.0384, 0.4558, 0.6773], ["Mg", 0.6832, 0.7992, 0.5377], ["La", 0.0548, 0.7023, 0.8796], ["O", 0.6464, 0.1097, 0.9749], ["O", 0.6866, 0.9762, 0.5366], ["O", 0.768, 0.4013, 0.5556], ["O", 0.2078, 0.8533, 0.838], ["La", 0.9327, 0.3143, 0.5857], ["O", 0.7104, 0.5903, 0.6386], ["Mg", 0.4215, 0.1951, 0.6522], ["La", 0.7654, 0.5261, 0.7301], ["La", 0.4491, 0.3904, 0.538], ["O", 0.5962, 0.011, 0.7145]]}, "structure_after_r2scan": {"lattice_angstrom": [[11.814, 0.0, 0.0], [0.0, 11.814, 0.0], [0.0, 0.0, 33.846]], "sites_fractional": [["Ga", 0.9963, 0.9519, 0.4403], ["Ga", 0.2732, 0.2804, 0.4363], ["Ga", 0.0143, 0.5088, 0.4328], ["Ga", 0.2101, 0.7238, 0.4401], ["Ga", 0.5207, 0.0171, 0.4401], ["Ga", 0.7186, 0.2272, 0.4328], ["Ga", 0.4819, 0.4639, 0.4406], ["Ga", 0.7528, 0.7892, 0.4372], ["As", 0.1293, 0.3779, 0.3918], ["Sb", 0.3776, 0.1273, 0.3937], ["As", 0.12, 0.8579, 0.3924], ["Sb", 0.3771, 0.6237, 0.3971], ["As", 0.6128, 0.3649, 0.392], ["Sb", 0.8864, 0.1191, 0.3956], ["As", 0.6218, 0.8848, 0.3915], ["Sb", 0.8604, 0.6274, 0.3961], ["Ga", 0.0114, 0.2495, 0.3495], ["Ga", 0.2396, 0.9978, 0.3509], ["Ga", 0.0013, 0.7414, 0.3487], ["Ga", 0.2439, 0.5043, 0.3493], ["Ga", 0.5049, 0.2449, 0.3468], ["Ga", 0.7437, 0.0042, 0.3493], ["Ga", 0.5093, 0.7496, 0.3502], ["Ga", 0.7345, 0.496, 0.3502], ["As", 0.125, 0.125, 0.3054], ["Sb", 0.375, 0.375, 0.3054], ["As", 0.125, 0.625, 0.3054], ["Sb", 0.375, 0.875, 0.3054], ["As", 0.625, 0.125, 0.3054], ["Sb", 0.875, 0.375, 0.3054], ["As", 0.625, 0.625, 0.3054], ["Sb", 0.875, 0.875, 0.3054], ["Ga", 0.0087, 0.0, 0.2618], ["Ga", 0.2413, 0.25, 0.2618], ["Ga", 0.0087, 0.5, 0.2618], ["Ga", 0.2413, 0.75, 0.2618], ["Ga", 0.5087, 0.0, 0.2618], ["Ga", 0.7413, 0.25, 0.2618], ["Ga", 0.5087, 0.5, 0.2618], ["Ga", 0.7413, 0.75, 0.2618], ["As", 0.125, 0.375, 0.2182], ["Sb", 0.375, 0.125, 0.2182], ["As", 0.125, 0.875, 0.2182], ["Sb", 0.375, 0.625, 0.2182], ["As", 0.625, 0.375, 0.2182], ["Sb", 0.875, 0.125, 0.2182], ["As", 0.625, 0.875, 0.2182], ["Sb", 0.875, 0.625, 0.2182], ["Ga", 0.0087, 0.25, 0.1745], ["Ga", 0.2413, 0.0, 0.1745], ["Ga", 0.0087, 0.75, 0.1745], ["Ga", 0.2413, 0.5, 0.1745], ["Ga", 0.5087, 0.25, 0.1745], ["Ga", 0.7413, 0.0, 0.1745], ["Ga", 0.5087, 0.75, 0.1745], ["Ga", 0.7413, 0.5, 0.1745], ["As", 0.125, 0.125, 0.1309], ["Sb", 0.375, 0.375, 0.1309], ["As", 0.125, 0.625, 0.1309], ["Sb", 0.375, 0.875, 0.1309], ["As", 0.625, 0.125, 0.1309], ["Sb", 0.875, 0.375, 0.1309], ["As", 0.625, 0.625, 0.1309], ["Sb", 0.875, 0.875, 0.1309], ["Ga", 0.0109, 0.9993, 0.0865], ["Ga", 0.2446, 0.2493, 0.0884], ["Ga", 0.0031, 0.5067, 0.0864], ["Ga", 0.2392, 0.7519, 0.0856], ["Ga", 0.5121, 0.9966, 0.0884], ["Ga", 0.7397, 0.2527, 0.0867], ["Ga", 0.5046, 0.5004, 0.086], ["Ga", 0.7456, 0.7466, 0.0858], ["As", 0.1297, 0.381, 0.0474], ["Sb", 0.3864, 0.1281, 0.0458], ["As", 0.1138, 0.8665, 0.0427], ["Sb", 0.3745, 0.6271, 0.0395], ["As", 0.6177, 0.371, 0.0423], ["Sb", 0.8774, 0.1304, 0.043], ["As", 0.6285, 0.8745, 0.0444], ["Sb", 0.8743, 0.6256, 0.0365], ["Ga", 0.0364, 0.2437, 0.005], ["Ga", 0.2354, 0.0082, 0.0102], ["Ga", 0.0015, 0.7178, 0.978], ["Ga", 0.223, 0.5048, 0.9979], ["Ga", 0.5364, 0.2202, 0.9967], ["Ga", 0.7414, 0.0023, 0.0012], ["Ga", 0.531, 0.743, 0.9978], ["Ga", 0.7063, 0.5124, 0.9983], ["O", 0.6571, 0.7659, 0.479], ["La", 0.5375, 0.6678, 0.6165], ["La", 0.119, 0.5192, 0.5228], ["La", 0.9677, 0.7226, 0.7747], ["O", 0.1275, 0.6192, 0.9791], ["O", 0.7223, 0.4326, 0.952], ["O", 0.2756, 0.4318, 0.9545], ["O", 0.9038, 0.6673, 0.9365], ["La", 0.2212, 0.0273, 0.843], ["La", 0.9643, 0.2037, 0.7658], ["O", 0.1231, 0.6119, 0.6486], ["O", 0.6501, 0.097, 0.4581], ["O", 0.3895, 0.5102, 0.8669], ["O", 0.2678, 0.0211, 0.5433], ["Mg", 0.3394, 0.1864, 0.7641], ["La", 0.5609, 0.0584, 0.8279], ["O", 0.8197, 0.924, 0.9638], ["O", 0.7541, 0.9941, 0.6552], ["O", 0.136, 0.1238, 0.9923], ["Mg", 0.3055, 0.9596, 0.6485], ["O", 0.9625, 0.8358, 0.6065], ["O", 0.3051, 0.3496, 0.786], ["O", 0.5041, 0.7788, 0.5497], ["O", 0.024, 0.2638, 0.7024], ["Mg", 0.2596, 0.0434, 0.485], ["O", 0.7507, 0.3137, 0.4757], ["La", 0.5589, 0.5157, 0.9106], ["O", 0.4037, 0.0938, 0.8745], ["O", 0.0056, 0.1018, 0.6048], ["La", 0.0308, 0.2569, 0.8728], ["O", 0.4785, 0.8109, 0.9524], ["O", 0.9858, 0.3472, 0.8106], ["La", 0.7785, 0.9279, 0.7269], ["O", 0.4539, 0.0153, 0.6275], ["La", 0.1421, 0.8645, 0.5383], ["O", 0.7067, 0.7965, 0.5971], ["La", 0.1212, 0.9681, 0.7326], ["O", 0.5948, 0.4173, 0.7053], ["O", 0.2324, 0.3197, 0.8809], ["O", 0.244, 0.6672, 0.8991], ["O", 0.2195, 0.4214, 0.6971], ["Mg", 0.0559, 0.9624, 0.6326], ["O", 0.7714, 0.1772, 0.5964], ["O", 0.5836, 0.2069, 0.6613], ["O", 0.0713, 0.8241, 0.9432], ["O", 0.0607, 0.5025, 0.8942], ["La", 0.2602, 0.2284, 0.9406], ["La", 0.8143, 0.9759, 0.5915], ["O", 0.1029, 0.7739, 0.7348], ["O", 0.3787, 0.2406, 0.7098], ["O", 0.5032, 0.1923, 0.5416], ["La", 0.8598, 0.9952, 0.835], ["O", 0.6357, 0.9898, 0.8911], ["O", 0.3528, 0.291, 0.6105], ["O", 0.7777, 0.7268, 0.7483], ["O", 0.7353, 0.1639, 0.8371], ["La", 0.6656, 0.7284, 0.8135], ["Mg", 0.2332, 0.4895, 0.9006], ["La", 0.8404, 0.6669, 0.6025], ["O", 0.8522, 0.3429, 0.888], ["O", 0.5095, 0.2249, 0.7891], ["O", 0.0308, 0.1048, 0.8251], ["O", 0.4756, 0.7727, 0.8009], ["La", 0.4083, 0.3238, 0.8452], ["La", 0.7561, 0.5063, 0.499], ["O", 0.9945, 0.9949, 0.6845], ["La", 0.6962, 0.2071, 0.5323], ["La", 0.4607, 0.7398, 0.4882], ["La", 0.6484, 0.3827, 0.634], ["La", 0.1918, 0.1888, 0.5905], ["La", 0.7482, 0.7902, 0.9181], ["O", 0.8609, 0.8883, 0.459], ["O", 0.258, 0.7719, 0.4896], ["O", 0.3934, 0.6073, 0.6613], ["La", 0.398, 0.4337, 0.7292], ["O", 0.7882, 0.656, 0.5397], ["O", 0.5981, 0.3563, 0.8731], ["O", 0.7783, 0.3393, 0.758], ["O", 0.0249, 0.2875, 0.9532], ["O", 0.1991, 0.1936, 0.4723], ["O", 0.3712, 0.374, 0.4635], ["La", 0.1296, 0.4606, 0.782], ["O", 0.3642, 0.0288, 0.7872], ["O", 0.2989, 0.592, 0.7604], ["O", 0.4292, 0.9616, 0.48], ["O", 0.6244, 0.6331, 0.9758], ["O", 0.5116, 0.4875, 0.5926], ["O", 0.6449, 0.6602, 0.8806], ["La", 0.8825, 0.157, 0.6667], ["La", 0.7575, 0.3724, 0.8249], ["La", 0.7265, 0.2013, 0.908], ["O", 0.2813, 0.4757, 0.5526], ["O", 0.291, 0.9691, 0.9606], ["O", 0.8506, 0.3733, 0.6478], ["La", 0.0015, 0.2313, 0.4828], ["O", 0.8685, 0.1163, 0.5118], ["O", 0.1929, 0.876, 0.6153], ["La", 0.2813, 0.4701, 0.624], ["O", 0.6953, 0.5413, 0.7948], ["Mg", 0.5955, 0.0401, 0.6591], ["O", 0.8609, 0.8019, 0.858], ["O", 0.1027, 0.3588, 0.6184], ["La", 0.4831, 0.0119, 0.9329], ["O", 0.1052, 0.6227, 0.817], ["O", 0.5441, 0.5203, 0.4872], ["O", 0.1424, 0.0993, 0.9032], ["O", 0.1738, 0.1529, 0.751], ["O", 0.4637, 0.2234, 0.9489], ["O", 0.0928, 0.6774, 0.5593], ["O", 0.8921, 0.0967, 0.8999], ["O", 0.0656, 0.3088, 0.5382], ["O", 0.9752, 0.5376, 0.7397], ["La", 0.2696, 0.7693, 0.9538], ["Mg", 0.1984, 0.2337, 0.6987], ["La", 0.2413, 0.6823, 0.701], ["O", 0.3023, 0.8808, 0.7009], ["La", 0.4471, 0.9004, 0.7478], ["O", 0.9415, 0.9287, 0.7711], ["La", 0.3139, 0.6816, 0.8278], ["O", 0.0934, 0.9779, 0.4818], ["O", 0.9618, 0.4446, 0.4791], ["O", 0.1207, 0.6044, 0.4561], ["La", 0.0107, 0.0174, 0.9454], ["La", 0.6235, 0.2235, 0.7315], ["O", 0.8075, 0.1238, 0.7288], ["O", 0.6874, 0.9312, 0.7958], ["Mg", 0.7692, 0.0003, 0.4878], ["O", 0.2369, 0.1146, 0.6544], ["La", 0.4683, 0.0024, 0.5556], ["La", 0.9247, 0.4601, 0.9383], ["Mg", 0.1023, 0.736, 0.6134], ["La", 0.0232, 0.4481, 0.6772], ["Mg", 0.6771, 0.7919, 0.5383], ["La", 0.0502, 0.6981, 0.8806], ["O", 0.64, 0.1074, 0.9774], ["O", 0.6811, 0.9697, 0.5365], ["O", 0.7595, 0.3952, 0.5553], ["O", 0.1963, 0.8427, 0.8434], ["La", 0.9223, 0.3036, 0.5858], ["O", 0.6964, 0.5843, 0.6417], ["Mg", 0.4093, 0.1873, 0.6535], ["La", 0.7539, 0.5212, 0.731], ["La", 0.4414, 0.385, 0.5381], ["O", 0.582, 0.0018, 0.7164]]}, "definitions": "The barrier for holes is the channel's valence edge less the insulator's, and that for electrons is the insulator's conduction edge less the channel's. By our own rule, the glass's valence edge passes over one filled level for every 20 anions, which in oxides usually puts it 0.2 to 0.7 eV under the highest, and with nitrogen can put it further. Its conduction edge passes over up to as many empty levels that are spread over fewer than ten atoms.", "run_times": ["r²SCAN and HSE06 on the channel's crystal in our DFT code (8 atoms): 91 s on 16 vCPUs (AMD EPYC).", "melt, quench and vibrations of the glass with PET-MAD, 6 runs (96 atoms): 672 to 782 s each on 4 vCPUs (Intel Xeon).", "r²SCAN relaxation of the glass in our DFT code, 6 runs (96 atoms): 94 to 1,003 s each on 16 vCPUs (AMD EPYC).", "levels of the glass in our DFT code, once with HSE06 and twice with dielectric-dependent PBE0, 6 runs (96 atoms): 298 to 543 s each on 16 vCPUs (AMD EPYC, Intel Xeon).", "melt and quench of the insulator on the channel with PET-MAD, 10 runs (232 atoms): 856 to 1,447 s each on 16 vCPUs (AMD EPYC, Intel Xeon).", "r²SCAN relaxation of the stack in our DFT code, 10 runs (232 atoms): 321 to 669 s each on 16 vCPUs (Intel Xeon)."]}